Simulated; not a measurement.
{"formula": "Gd2HfO5", "space_group": "C2/c", "property": "Mössbauer parameters", "of": {"nucleus": "155Gd"}, "method": {"name": "r²SCAN", "program": "dft", "known_error": "In our tests its isomer shifts missed 17 measured ones by 0.02 mm/s on average, of a range of 0.7."}, "notes": ["The parameters are for atoms at rest. Velocities are for the γ ray of 86.5 keV. The coupling is eQVzz, for the ground level's tabulated quadrupole moment Q of +1270 mb (Stone, IAEA, INDC(NDS)-0833, 2021).", "The isomer shift is against a source in SmPd₃, from the density at the nucleus by a straight line that is fitted to the measured shifts of 17 sites. Thirteen of those sites are in closely related silicides, and none is in an oxide. In our tests on three metals, Vzz was 0.4 to 1.6 times the measured one.", "Spin–orbit coupling is left out, which can move the gradients at and beside Gd and Hf. In our tests it moved some heavy elements' by next to nothing, and Bi's in Bi₂Se₃ by over half.", "The gradients are those of the magnetic state, whose order, uneven filling of the orbitals or slight distortion can give a site a gradient or an asymmetry that the structure's symmetry forbids.", "The remaining notes are on the crystal's structure and ground state.", "The gap in r²SCAN is typically 20 to 30% too narrow, by our tests.", "r²SCAN can choose the wrong magnetic order, or give one to a crystal that really has none."], "caution": "The crystal's structure or ground state is in some doubt; see the notes after the results.", "structure": {"cell": {"a": 12.011, "b": 5.507, "c": 7.67, "beta": 113.87}, "sites": [["Gd", "8f", 0.1426, 0.4878, 0.2624], ["Hf", "4a", 0, 0, 0], ["O", "4e", 0, 0.1704, 0.25], ["O", "8f", 0.0761, 0.3221, 0.9624], ["O", "8f", 0.1711, 0.1599, 0.6421]], "relaxed_in": "r²SCAN", "starting_structure": "a calculated one from the Alexandria database"}, "values": {"sites": {"Gd": {"isomer_shift_mm_per_s": 0.48, "quadrupole_coupling_mm_per_s": -6.88, "Vzz_1e21_V_per_m2": -15.6, "asymmetry": 0.69, "Vzz_axis": "at 44° to its shortest bond (to O)"}}}, "ground_state": {"method": "r²SCAN", "program": "dft", "energy_above_hull_meV_per_atom": 60, "magnetic_order": "antiferromagnetic"}, "notes_on_the_results": {"notes": ["No hyperfine field is given, since in our tests at Eu and Gd its contact part was 3 to 8 times the whole measured field.", "The remaining notes are on the crystal's structure and ground state.", "Another structure of this formula, one from the Materials Project in space group Pnma, lies 11 meV per atom below the crystal."]}, "run_times": {"this_property": ["r²SCAN single point with electric field gradients (16 atoms, 200 k-points, spin-polarised): 45 s on 16 vCPUs (AMD EPYC)."]}}